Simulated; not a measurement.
{"formula": "K2PrSmS4", "space_group": "P2/m", "property": "effective masses", "method": {"name": "r²SCAN+rVV10 without spin–orbit coupling or phonons, as the bare bands' conductivity masses, averaged over each edge's carriers at 300 K", "program": "Our DFT code and BoltzTraP2 26.3.1", "known_error": "We have no test with 4f electrons in the core, and in our tests against HSE06 with spin–orbit coupling, r²SCAN's mean masses were 8% off for the electrons of 12 semiconductors and 13% off for the holes of nine, which were mostly too light."}, "notes": ["A carrier's mass is the harmonic mean over directions.", "The distance to the next band is the least at one k-point, among the states within 0.1 eV of the edge.", "Real 4f levels, which are left out, can lie within the gap, and then take the place of a band edge.", "Coordinates of k are in the reciprocal axes of the conventional cell.", "The remaining notes are on the crystal's structure and ground state.", "Pr and Sm are calculated as trivalent, with their 4f electrons held in the core, so those moments and levels are left out. Their PAW files are pslibrary's, regenerated with an added f projector that was set by agreement with VASP.", "Sm's empty 4f level may really lie below the conduction band, and narrow the gap.", "The gap in r²SCAN+rVV10 is usually too narrow, unless a real 4f level lies inside it."], "values": {"electron_mass_mₑ": 0.59, "electron_masses_by_direction_mₑ": {"at 6° from a": 0.53, "along b": 0.54, "at 6° from the normal to the ab plane": 0.77}, "electron_density_of_states_mass_mₑ": 1.0, "effective_density_of_conduction_states_at_300_K_per_cm3": 2.5e+19, "conduction_bottom_at": "zone-boundary point k = (0.5, 0.5, −0.5)", "distance_to_the_next_conduction_band_eV": 0.03, "hole_mass_mₑ": 0.92, "hole_masses_by_direction_mₑ": {"along b": 0.68, "along a": 0.68, "normal to the ab plane": 3.2}, "hole_density_of_states_mass_mₑ": 1.7, "effective_density_of_valence_states_at_300_K_per_cm3": 5.5e+19, "valence_top_at": "Γ", "distance_to_the_next_valence_band_eV": 0.0}, "structure": {"cell": {"a": 7.204, "b": 4.158, "c": 7.672, "beta": 108.24}, "sites": [["K", "1a", 0, 0, 0], ["K", "1e", 0.5, 0.5, 0], ["Pr", "1f", 0, 0.5, 0.5], ["Sm", "1g", 0.5, 0, 0.5], ["S", "2m", 0.2422, 0, 0.7116], ["S", "2n", 0.2683, 0.5, 0.2907]], "relaxed_in": "r²SCAN+rVV10", "starting_structure": "a calculated one from the Alexandria database"}, "ground_state": {"method": "r²SCAN+rVV10", "program": "our DFT code", "energy_above_hull_meV_per_atom": 2, "magnetic_order_without_4f_moments": "none"}, "notes_on_the_results": {"notes": ["Two bands meet at the valence top, to within 5 meV."]}, "run_times": {"this_property": ["Our DFT code, r²SCAN+rVV10 single point with band energies, 5 runs (8 atoms, 48 k-points): from 4 s (bands at 75 k-points) to 12 s (bands at 320 k-points) on 16 vCPUs (Intel Xeon), summing to 47 s.", "BoltzTraP2, band interpolation and Boltzmann transport (8 atoms, 6 bands, 579 irreducible k-points): 5 s on 4 vCPUs (AMD EPYC).", "Together these used 13 vCPU-minutes."]}}